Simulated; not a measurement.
{"step": "MoOBr* → MoBr* + O*", "face": "tetragonal MoSi₂(110)", "about": "Part of a network of reactions for the thermal atomic layer deposition of MoSi2 on itself. The slab was cut from the crystal at rev-vdW-DF2's lattice (a = 3.215, c = 7.867 Å), and is 6.8 Å thick, with its lowest 50% of atoms held and Mo and Si outermost. In rev-vdW-DF2 its surface energy is 8% above that of the lowest face that was tried, (112), at chemical potentials midway between those of the film's equilibria with its two neighbouring solids. In rev-vdW-DF2's tests of this slab with Cl, CO and an adatom, a finer k-mesh than the energies' moved an energy of adsorption by up to 0.005 eV (0.2%), a wider cell (where the site was the same) by 0.007 eV (0.3%), and more held layers by 0.04 eV (2.1%), where the percentages are of those energies' mean size. The film is taken to be this form of the crystal, though it may grow in another, or be amorphous.", "method": "Plane-wave PAW DFT in our DFT code. rev-vdW-DF2 made the structures and vibrations, from starts that learned potentials proposed, and r²SCAN+rVV10, optB88-vdW and RPBE are single points on those structures. optB88-vdW is close kin to rev-vdW-DF2, so their agreement shows little, and RPBE has no dispersion, so it binds large fragments too weakly. A star marks what is adsorbed. Each fragment is alone in its cell on a clean face, where a film that grows is crowded and rough. Energies are electronic, with no zero-point energy unless they say so. The slab is Mo28Si56, with its lowest 42 atoms held, in a cell of 1.25 nm² by 22.5 Å, with a dipole correction. Its k-mesh is 2×2 shifted for structures and 3×3 for energies, which are extrapolated from a Gaussian smearing of 0.2 eV. Each energy had a search for lower electronic states. rev-vdW-DF2's also tested for a magnet, and the other methods have spin only where it found one. Wavenumbers are with the slab held still, so by the reduced mass the stretch of a bond to one of its atoms is too low, by up to about half where that atom is much the lighter. Reactants and products are each at their lowest found, and apart, from runs that aren't among those timed here. Atoms count as bonded within 1.22 times the sum of their covalent radii plus 0.1 Å, and hollows of different stacking aren't told apart.", "search": "The learned potential PET-MAD began 18 scans and 40 guesses with the bonds half made, and refined the lowest, which it also tried at 24 other places. Another learned potential climbed from 32 copies of the lowest tops. DFT tried 4 of the lowest paths, and a lower one may exist. Moves between sites and conformers are taken to be faster than the step. One calculator jumped between all these structures, which is the likely cause of any warning on its trajectory's energy.", "known_errors": ["Against 15 barriers of small molecules on Ru, Rh, Ir and NiAl, derived from measurements (three are those of functionals that match molecular beams, one of them RPBE), the mean absolute error was 0.41 eV (46% of the mean size) in rev-vdW-DF2, 0.50 (55%) in r²SCAN+rVV10, 0.35 (39%) in optB88-vdW and 0.16 (18%) in RPBE. On average rev-vdW-DF2 put the 7 from the gas 0.56 eV (77%) too low, the 5 splittings on the surface 0.29 eV (31%) too low and the 3 recombinations 0.28 eV (22%) too high. In rev-vdW-DF2, 29 differences between them of over 0.2 eV (0.87 on average) were 58% off, and 86% had the right sign. So rev-vdW-DF2 missed our pass mark (0.2 eV and 25%, with differences under 50% off and 85% right in sign). RPBE met it. Trends between faces are barely tested. No measured case had a halogen, a precursor or a large ligand, or was on Mo or a silicide.", "In all 26 whole reactions that were checked against tabulated enthalpies (of metal halides, carbonyls and RuO₄), all four methods put the way from the gaseous precursor to the film too far uphill, by a mean 1.6 to 1.9 eV a molecule (47% to 57% of the mean size). Their spread doesn't show this error, and how it's shared among the steps is unknown.", "A random 162 steps were searched again on PET-MAD alone, about three times as hard and from another seed. In rev-vdW-DF2 its top was over 0.1 eV lower (about 14% of a typical barrier) in 24, and that much higher in 11. Only 10 of the lower ones were converged saddles that lead to the products, and those were at most 0.5 eV lower.", "As a test of the program alone, VASP made r²SCAN+rVV10 single points on the same structures for 1099 steps of smaller fragments without spin. Its barriers differed from our DFT code's by a mean 0.004 eV (0.6% of their mean size), and by at most 0.03."], "outcome": "The top is a saddle that was converged on DFT's forces, with a negative curvature along its mode. DFT relaxations from its two sides gave the structures before and after it. Those could stop at 0.05 eV/Å, so either may be a shelf and no true minimum.", "top_above_the_reactants_eV": {"rev-vdW-DF2": 1.27, "r²SCAN+rVV10": 1.39, "optB88-vdW": 1.19, "RPBE": 1.36, "range": "0.20 eV, 15% of their mean size (0.20 eV without RPBE)"}, "reaction_energy_eV": {"rev-vdW-DF2": 0.79, "r²SCAN+rVV10": 0.83, "optB88-vdW": 0.73, "RPBE": 0.63, "range": "0.20 eV, 27% of their mean size (0.10 eV without RPBE)", "signs": "agree"}, "rates": {"about": "By transition-state theory, at kT/h over the highest in free energy of the top and the two sides, with no tunnelling, diffusion or count of equivalent paths. Where two fragments meet, a constant is per site, and is to be multiplied by both coverages. The adsorbate's atoms vibrate harmonically on a rigid slab, with imaginary modes and those under 50 cm⁻¹ raised to that, which understates the entropy of what is loosely bound.", "°C": [200, 300, 400], "forward": {"rev-vdW-DF2_zero_point_change_to_the_top_eV": -0.03, "rev-vdW-DF2_prefactor_over_the_top_at_300_°C_per_s": "4.0e+12", "log10_rate_constant_per_s": {"rev-vdW-DF2": [-0.7, 1.6, 3.3], "r²SCAN+rVV10": [-2.0, 0.6, 2.4], "optB88-vdW": [0.2, 2.4, 3.9], "RPBE": [-1.6, 0.9, 2.7], "range": [2.2, 1.8, 1.5], "range_without_RPBE": [2.2, 1.8, 1.5]}}, "backward": {"rev-vdW-DF2_zero_point_change_to_the_top_eV": -0.01, "rev-vdW-DF2_prefactor_over_the_top_at_300_°C_per_s": "2.9e+12", "log10_rate_constant_per_s": {"rev-vdW-DF2": [7.4, 8.3, 8.9], "r²SCAN+rVV10": [6.6, 7.6, 8.4], "optB88-vdW": [7.6, 8.5, 9.1], "RPBE": [4.8, 6.2, 7.1], "range": [2.8, 2.3, 2.0], "range_without_RPBE": [1.0, 0.9, 0.7]}}}, "in_rev-vdW-DF2": {"apart": {"MoOBr*": "Mo to 2 Mo and 2 Si; Br to 1 Mo; O to 1 Mo", "MoBr*": "Mo to 1 Mo and 2 Si", "O*": "O to 1 Mo and 2 Si"}, "along_the_path": {"before": {"eV_against_the_top_on_the_structures_mesh": -0.38, "parting_Mo1–O3_Å": 2.0, "bonded": "Mo to 2 Mo and 3 Si; Br to 1 Mo; O to 1 Mo and 1 Si"}, "top": {"eV_against_the_top_on_the_structures_mesh": 0.0, "parting_Mo1–O3_Å": 2.68, "bonded": "Mo to 2 Mo and 3 Si; Br to 1 Mo; O to 1 Mo and 1 Si"}, "after": {"eV_against_the_top_on_the_structures_mesh": -0.04, "parting_Mo1–O3_Å": 3.23, "bonded": "Mo to 2 Mo and 2 Si; Br to 1 Mo; O to 1 Mo and 1 Si"}}, "at_the_top": {"bonds_to_the_slab_Å": {"Mo1–Si(s)": [2.29, 2.38, 3.03], "Mo1–Mo(s)": [2.54, 3.17], "Br2–Mo(s)": [2.7], "O3–Si(s)": [1.7], "O3–Mo(s)": [2.13]}, "own_bonds_Å": {"Mo1–Br2": 2.66}, "bader_charge_e": -1.69, "bader_charges_e": {"Mo1": 0.22, "Br2": -0.53, "O3": -1.39}, "work_function_eV": {"clean": 4.45, "with_it": 4.65}, "d_band_centre_of_the_bonded_atoms_when_clean_eV": -0.11, "largest_move_of_a_slab_atom_Å": 0.47, "wavenumbers_cm-1": "41 58 91 120 165 174 238 305 570", "structure_Å": "Mo1 0.00 0.00 1.63; Br2 2.42 0.33 2.68; O3 -1.49 2.22 1.49; Si(s) 0.25 1.21 -0.29; Si(s) -2.45 1.30 0.43; Si(s) 1.00 -1.72 0.32; Mo(s) -1.56 -1.04 -0.07; Mo(s) 2.66 0.52 0.00; Mo(s) -0.76 3.53 -0.03"}}, "doubts": ["Some of these results are doubtful; see the notes after them."], "notes_on_the_results": {"doubts": ["On a rigid slab the saddle has no imaginary mode, so its lowest one is left out of the rates."]}, "run_times": ["a search for a fragment's poses with the learned potential PET-MAD (87 atoms): 353 s on 16 vCPUs (AMD EPYC).", "a search for a step's saddles with the learned potential PET-MAD (87 atoms): 1,325 s on 16 vCPUs (AMD EPYC).", "rev-vdW-DF2 search for a saddle and its ends in our DFT code, with the learned potential PET-MAD choosing the steps, 2 runs (87 atoms): 714 to 771 s each on 16 vCPUs (AMD EPYC, Intel Xeon).", "rev-vdW-DF2 relaxation of a slab in our DFT code (84 atoms): 23 s on 16 vCPUs (AMD EPYC).", "rev-vdW-DF2 single point on a slab in our DFT code, with a search for lower electronic states, 3 runs (84 to 87 atoms): 35 to 324 s each on 16 vCPUs (AMD EPYC, Intel Xeon).", "r²SCAN+rVV10 single point on a slab in our DFT code, with a search for lower electronic states, 2 runs (84 to 87 atoms): 154 to 251 s each on 16 vCPUs (Intel Xeon).", "optB88-vdW single point on a slab in our DFT code, with a search for lower electronic states, 2 runs (84 to 87 atoms): 38 to 63 s each on 16 vCPUs (AMD EPYC, Intel Xeon).", "RPBE single point on a slab in our DFT code, with a search for lower electronic states, 2 runs (84 to 87 atoms): 32 to 101 s each on 16 vCPUs (AMD EPYC, Intel Xeon).", "searches for saddles and their ends with a learned potential, and not DFT (87 atoms): 14 s on one shared H100.", "rev-vdW-DF2 force constants of an adsorbate by finite differences in our DFT code (87 atoms): 216 s on 16 vCPUs (AMD EPYC)."]}